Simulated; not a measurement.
{"formula": "Sn4SbTe2S", "space_group": "P2/m", "property": "plasma frequency and Fermi velocity", "method": {"name": "r²SCAN+rVV10", "program": "The DFT code and BoltzTraP2 26.3.1", "known_error": "In our tests on 28 metals, its plasma frequencies missed the measured ones by 13% in the median and were mostly too high, most of all in the magnets Fe and FeSn, at 1.7 and 2.6 times the measured."}, "notes": ["BoltzTraP2 interpolated the bands from 1776 irreducible k-points. The sums over the Fermi surface are at 300 K, without spin–orbit coupling. The plasma frequency is Drude's, unscreened. All electrons are taken to have one mean free path λ, which isn't calculated. Correlations that make electrons heavier are left out."], "values": {"plasma_frequency_eV": 4.44, "rms_fermi_velocity_1e5_m_per_s": 7.47, "resistivity_times_mean_free_path_1e-16_ohm_m2": 20.4, "lowest_plasma_frequency_eV": 4.25, "highest_plasma_frequency_eV": 4.55, "resistivity_times_mean_free_path_along_best_axis_1e-16_ohm_m2": 19.2, "resistivity_times_mean_free_path_along_worst_axis_1e-16_ohm_m2": 23.2}, "structure": {"cell": {"a": 7.465, "b": 4.309, "c": 7.567, "beta": 109.56}, "sites": [["Sn", "2m", 0.2651, 0, 0.7713], ["Sn", "2n", 0.2502, 0.5, 0.2337], ["Sb", "1a", 0, 0, 0], ["Te", "1f", 0, 0.5, 0.5], ["Te", "1g", 0.5, 0, 0.5], ["S", "1e", 0.5, 0.5, 0]], "relaxed_in": "r²SCAN+rVV10", "starting_structure": "a calculated one from the Alexandria database"}, "ground_state": {"method": "r²SCAN+rVV10", "program": "dft", "energy_above_hull_meV_per_atom": 68, "magnetic_order": "none"}, "notes_on_the_results": {"notes": ["The plasma frequency is 4.55 eV along [101], 4.51 along b and 4.25 along [10−1], with a root mean square of 4.44. On their own k-mesh, these sums have 0.39 states per eV and atom at the Fermi level.", "The resistivity times λ is 19.2 × 10⁻¹⁶ Ω m² along b, 19.3 along [101] and 23.2 along [10−1], with a harmonic mean of 20.4."]}, "run_times": {"this_property": ["r²SCAN+rVV10 single point with band energies, 7 runs (8 atoms, 224 k-points): from 12 s (bands at 100 k-points) to 36 s (bands at 1,776 k-points) on 16 vCPUs (AMD EPYC), summing to 2.1 min.", "BoltzTraP2, band interpolation and Boltzmann transport, 4 runs (8 atoms, 4 bands): from 6 s (100 irreducible k-points) to 19 s (1,776 irreducible k-points) on 4 vCPUs (AMD EPYC), summing to 42 s.", "Together these used 37 vCPU-minutes."]}}